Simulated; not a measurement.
{"formula": "BeSiP2", "space_group": "I-42d", "property": "point defect", "of": {"defect": "interstitial Si"}, "method": {"name": "HSE06 supercell at one k-point, with the atoms held where r²SCAN left them after a search in PBEsol, and corrected for its size", "program": "VASP 6.6.1, with our DFT code for the band gap and the permittivities, and pydefect 0.10.1 for the correction"}, "notes": ["Charges from +4 to −2 were calculated, in a supercell of 48 atoms whose images lie 9.6 Å apart. There, at one mean-value k-point, away from Γ, VASP relaxed 28 defect structures with PBEsol, and then, with r²SCAN, the best at each charge that the defect held. A relaxation stops, often at its first step in the second functional, once it is predicted to gain under 4 meV more in the first or 8 meV in the second, and that gain is counted. One that runs out of steps may have up to 50 meV left. The size correction (after Kumagai and Oba) uses a static permittivity of 9.7 to 10.1 by axis.", "VASP then ran HSE06 on six of the defect's structures and on the perfect cell, with the atoms held. Those are the states that were stable in r²SCAN or might become so, and the hybrid hasn't tested any other charge. The valence-band top is the perfect cell's highest level, moved by r²SCAN's step from its k-point to the true top, and the gap of 1.9 eV is HSE06's by our DFT code.", "The remaining notes are on the crystal's structure and ground state.", "The gap in r²SCAN is typically 20 to 30% too narrow, by our tests."], "caution": "Some of these results are doubtful; see the notes after them.", "values": {"host_band_gap_eV": 1.87, "stable_charges": [3, 2, 0, -2], "transition_levels": [{"charges": "+3/+2", "above_valence_band_eV": 0.24, "below_conduction_band_eV": 1.63}, {"charges": "+2/0", "above_valence_band_eV": 1.21, "below_conduction_band_eV": 0.66}, {"charges": "0/-2", "above_valence_band_eV": 1.75, "below_conduction_band_eV": 0.13}]}, "structure": {"cell": {"a": 5.117, "c": 10.201}, "sites": [["Be", "4a", 0, 0, 0], ["Si", "4b", 0, 0, 0.5], ["P", "8d", 0.2367, 0.25, 0.125]], "relaxed_in": "r²SCAN", "starting_structure": "a calculated one from the Alexandria database"}, "ground_state": {"method": "r²SCAN", "program": "our DFT code", "energy_above_hull_meV_per_atom": 0, "magnetic_order": "none"}, "notes_on_the_results": {"notes": ["As the Fermi level rises through the gap, the defect's charge goes from +3 to +2, then 0, then −2. (+3/+2) lies 0.24 eV above the valence-band top and 1.63 eV below the conduction-band bottom. (+2/0) lies 1.21 eV above the valence-band top and 0.66 eV below the conduction-band bottom. It takes more than one electron at once (negative U), and there the charge +1 lies 0.25 eV higher. (0/−2) lies 1.75 eV above the valence-band top and 0.13 eV below the conduction-band bottom. It takes more than one electron at once (negative U), and there the charge −1 lies 0.13 eV higher.", "Counting from the valence-band top, the study from r²SCAN's energies, in the same gap, has (+3/+2) at 0.28 eV; (+2/0) at 1.26 eV; (0/−2) at 1.76 eV.", "At a charge of +2, it has 1 Be at 2.24 Å and 4 P at 2.25 to 2.41 Å, and one Be atom has moved 2.5 Å away from it. At a charge of +3, with one unpaired electron and 50% of the atoms' spin on one Be, it has 4 P at 2.25 to 2.30 Å and 1 Be at 2.46 Å, and one Be atom has moved 2.5 Å away from it. At a charge of 0, it has 3 P at 2.21 to 2.43 Å, 2 Si at 2.54 to 2.65 Å and 2 Be at 2.56 Å, and one Si atom has moved 1.4 Å away from it. At a charge of −2, it has 2 P at 2.21 Å and 2 Si at 2.23 to 2.56 Å, and one Si atom has moved 1.3 Å away from it.", "That near the valence-band top, and at so high a charge, (+3/+2) may not lie in the gap at all, given the error of the correction for the cell's size. That near the conduction-band bottom, and at so high a charge, (0/−2) may not lie in the gap at all, given the error of the correction for the cell's size.", "Each charge's spin was chosen at a k-point that splits degenerate levels, and in PBEsol unless another came close there, so a higher one may be the true one. Only its likeliest places were calculated, so a lower one may have been missed. At a charge of +2 and +3 it has pushed one Be so far that it may have taken that atom's site, and left that atom as the interstitial. The two may then cost less apart. Only the nearest neighbours are listed, so longer bonds may be left out."], "on_the_method": {"known_error": "This sort of defect wasn't checked systematically, but donors' levels deeper than 0.1 eV were 0.3 eV from measured ones on average, and anion vacancies' 0.5 eV."}}, "run_times": {"this_property": ["Our DFT code, r²SCAN single point (8 atoms, 75 k-points): 4 s on 4 vCPUs (Intel Xeon 6975P-C).", "Our DFT code, HSE06 single point with band energies (8 atoms, 147 k-points, bands at 2 k-points): 4.2 min on 16 vCPUs (Intel Xeon).", "Our DFT code, r²SCAN single point with band energies (8 atoms, 147 k-points, bands at 4 k-points): 6 s on 4 vCPUs (Intel Xeon).", "Our DFT code, r²SCAN DFPT Γ-point phonons, permittivity and Born charges with their ground state (8 atoms, 200 k-points, 600-point k-mesh for the density and further k-points of its own for the field's response): 17 s on 16 vCPUs (AMD EPYC).", "pydefect, finite-size charge corrections, 33 runs: 2 to 3 s each on 4 vCPUs (AMD EPYC), summing to 82 s.", "Its runs, timed or not, include those on the perfect crystal, and the semilocal search for the defect's structures."]}}